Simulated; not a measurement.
{"formula": "AcScO3", "space_group": "Imma", "property": "electric field gradients and quadrupole couplings", "method": {"name": "r²SCAN", "program": "dft", "known_error": "In our tests on 74 crystals, 83 quadrupole couplings of various elements lay typically 10% from the measured ones, and within 25% four times in five, though small ones can be far off."}, "notes": ["The gradients are for atoms at rest. Vzz is the tensor's principal value of largest size. A coupling is the size of eQVzz/h, for the isotope's tabulated quadrupole moment Q (Stone, IAEA, INDC(NDS)-0833, 2021). A site's number counts its element's sites in the structure's order.", "We haven't compared a gradient at Ac with measurement, so the known error doesn't cover it.", "The values leave out spin–orbit coupling.", "The remaining notes are on the crystal's structure and ground state.", "The gap in r²SCAN is typically 20 to 30% too narrow, by our tests."], "values": {"sites": {"Sc": {"Vzz_1e21_V_per_m2": -1.06, "asymmetry": 0.07, "Vzz_axis": "at 45° to its shortest bond (to O)", "isotope": "45Sc", "quadrupole_coupling_size_MHz": 5.62, "highest_NQR_line_MHz": 1.2}, "Ac": {"Vzz_1e21_V_per_m2": -25.0, "asymmetry": 0.77}, "O1": {"Vzz_1e21_V_per_m2": 1.82, "asymmetry": 0.01, "isotope": "17O", "quadrupole_coupling_size_MHz": 1.13, "highest_NQR_line_MHz": 0.338}, "O2": {"Vzz_1e21_V_per_m2": -1.7, "asymmetry": 0.38, "isotope": "17O", "quadrupole_coupling_size_MHz": 1.05, "highest_NQR_line_MHz": 0.307}}}, "structure": {"cell": {"a": 5.786, "b": 8.199, "c": 5.847}, "sites": [["Sc", "4a", 0, 0, 0], ["Ac", "4e", 0, 0.25, 0.4903], ["O", "4e", 0, 0.25, 0.9149], ["O", "8g", 0.25, 0.0478, 0.25]], "relaxed_in": "r²SCAN", "starting_structure": "a calculated one from the Alexandria database"}, "ground_state": {"method": "r²SCAN", "program": "dft", "energy_above_hull_meV_per_atom": 0, "magnetic_order": "none"}, "notes_on_the_results": {"notes": ["Among the atoms of Sc, Vzz lies along 2 different directions."]}, "run_times": {"this_property": ["r²SCAN single point with electric field gradients (10 atoms, 300 k-points): 23 s on 4 vCPUs (Intel Xeon)."]}}